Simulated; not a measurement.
{"formula": "CaIn2Se4", "space_group": "Cccm", "property": "lattice thermal conductivity", "of": {"temperature_K": 600}, "method": {"name": "the phonons' Boltzmann equation with three-phonon, four-phonon and isotope scattering, and wave-like tunnelling between branches, on forces from r²SCAN+rVV10", "program": "The DFT code, phono3py 4.13 and FourPhonon 1.3, with our own scripts for the force constants", "known_error": "In our test of r²SCAN near 300 K on 7 crystals with such strongly damped phonons, it was typically a factor of 1.4 from the measured value, and mostly too low."}, "notes": ["The crystal is taken as perfectly ordered, and any mixing of its elements on one kind of site, as in a solid solution, would usually lower the conductivity, and greatly if their masses differ widely.", "The conductivity is a mean over directions, for the perfect lattice as it is at 0 K, whether or not that survives to this temperature.", "The force constants were fitted to the forces in 100 randomly displaced supercells, with Born charges found by perturbation theory with r²SCAN.", "The strongest bonds set the cubic forces' share, which says little of a loosely held atom.", "The carriers' medians are weighted by the heat that each mode carries, and that of the free path needn't be the product of the other two. These medians follow whichever modes still carry the heat, so more scattering can raise them.", "The carriers' speed along a direction is only its part that way, and the figures that name no direction are of the mean.", "Branches are counted from the lowest at each wavevector.", "The phonons' mesh has 630 wavevectors, and a listed mode's share of the heat is that of all its equivalent wavevectors together. The modes nearest Γ also stand for the longer waves that the mesh misses, so their shares, and those of the lowest frequencies, depend on the mesh. The four-phonon rates are sampled at random, so the lifetime and share of a mode that is scattered mostly that way can be far off.", "Tunnelling between branches is in the conductivity, and is left out of the shares of the heat and of the medians.", "An element's sites are numbered in the order in which the structure lists them.", "Wavevectors q are in the reciprocal axes of the conventional cell.", "The remaining notes are on the crystal's structure and ground state.", "The gap in r²SCAN+rVV10 is typically 20 to 30% too narrow, by our tests."], "caution": "Some of these results are doubtful; see the notes after them.", "structure": {"cell": {"a": 6.756, "b": 10.603, "c": 10.683}, "sites": [["Ca", "4a", 0, 0, 0.25], ["In", "8l", 0.0039, 0.2774, 0], ["Se", "8k", 0.25, 0.25, 0.1859], ["Se", "8l", 0.2147, 0.9333, 0]], "relaxed_in": "r²SCAN+rVV10", "starting_structure": "a calculated one, made by putting other elements into a structure from the Materials Project or the Crystallography Open Database and relaxing it with the learned potential PET-OMat"}, "values": {"conductivity_W_per_m_K": 0.68, "conductivity_by_axis_W_per_m_K": {"a": 1.0, "b": 0.52, "c": 0.5}, "isotopically_pure_conductivity_W_per_m_K": 0.68, "conductivity_in_100_nm_grains_W_per_m_K": 0.61, "conductivity_by_axis_within_one_100_nm_grain_W_per_m_K": {"a": 0.92, "b": 0.46, "c": 0.44}, "frequency_below_which_heat_is_carried_in_100_nm_grains_cm-1": {"50%": 41, "90%": 112}, "percent_of_heat_by_the_lowest_three_branches_in_100_nm_grains": 52, "lattice_thermal_diffusivity_mm2_per_s": 0.45, "isochoric_heat_capacity_MJ_per_m3_K": 1.5, "heat_carriers": {"median_free_path_nm": 7.1, "median_speed_km_per_s": 1.8, "median_lifetime_ps": 3.4, "percent_of_heat_capacity_that_carries_half_the_heat": 1.0}, "heat_carriers_along_the_best_direction": {"median_speed_km_per_s": 1.5, "median_lifetime_ps": 3.0, "percent_of_heat_capacity_that_carries_half_the_heat": 0.82}, "heat_carriers_along_the_worst_direction": {"median_speed_km_per_s": 1.5, "median_lifetime_ps": 4.7, "percent_of_heat_capacity_that_carries_half_the_heat": 0.26}, "frequency_below_which_heat_is_carried_cm-1": {"50%": 35, "90%": 104}, "percent_of_heat_by_frequency_cm-1": {"0 to 20": 18, "20 to 40": 37, "40 to 60": 16, "60 to 80": 14, "80 to 100": 4, "100 to 120": 3, "120 to 140": 2, "140 to 160": 0, "160 to 180": 1, "over 180": 4}, "percent_of_heat_by_branch": {"1": 16, "2": 23, "3": 19, "4": 3, "5": 5, "6": 2, "7 to 42": 32}, "modes_that_carry_the_most_heat": [{"branch": 3, "at": "q = (1/9, 0, 0)", "equivalent_wavevectors": 2, "frequency_cm-1": 25, "speed_km_per_s": 4.4, "lifetime_ps": 16, "percent_of_heat": 4.0}, {"branch": 3, "at": "q = (1/9, 1/7, 0)", "equivalent_wavevectors": 4, "frequency_cm-1": 27, "speed_km_per_s": 3.8, "lifetime_ps": 7.6, "percent_of_heat": 2.4}, {"branch": 1, "at": "q = (1/9, 0, 0)", "equivalent_wavevectors": 2, "frequency_cm-1": 10, "speed_km_per_s": 1.8, "lifetime_ps": 50, "percent_of_heat": 2.2}, {"branch": 3, "at": "q = (0, 1/7, 0)", "equivalent_wavevectors": 2, "frequency_cm-1": 15, "speed_km_per_s": 3.2, "lifetime_ps": 21, "percent_of_heat": 2.1}, {"branch": 2, "at": "q = (1/9, 0, 1/5)", "equivalent_wavevectors": 4, "frequency_cm-1": 20, "speed_km_per_s": 2.3, "lifetime_ps": 16, "percent_of_heat": 2.0}, {"branch": 2, "at": "q = (1/9, 1/7, 0)", "equivalent_wavevectors": 4, "frequency_cm-1": 16, "speed_km_per_s": 2.2, "lifetime_ps": 19, "percent_of_heat": 2.0}, {"branch": 3, "at": "q = (0, 0, 1/5)", "equivalent_wavevectors": 2, "frequency_cm-1": 22, "speed_km_per_s": 3.4, "lifetime_ps": 11, "percent_of_heat": 2.0}, {"branch": 2, "at": "q = (0, 0, 1/5)", "equivalent_wavevectors": 2, "frequency_cm-1": 11, "speed_km_per_s": 1.8, "lifetime_ps": 41, "percent_of_heat": 1.9}], "heat_capacity_weighted_anharmonic_linewidth_percent_of_frequency": 7.7, "cubic_forces_at_classical_thermal_displacements_percent_of_harmonic": 26, "four_phonon_percent_of_heat_carrying_phonons_scattering": 16, "tunnelling_percent_of_conductivity": 26}, "ground_state": {"method": "r²SCAN+rVV10", "program": "dft", "energy_above_hull_meV_per_atom": 24, "magnetic_order": "none"}, "notes_on_the_results": {"notes": ["The conductivity would be 16% higher without four-phonon scattering, and unchanged in the relaxation-time approximation.", "Our own correction for the longest sound waves, which phono3py's mesh samples poorly, gives 9% of the conductivity.", "The grains' walls are taken to scatter every phonon. The conductivity in grains includes 0.18 W/(m K) of tunnelling, which was calculated again with the walls' scattering added to the modes' widths. The values by axis within one grain include tunnelling.", "Tunnelling isn't calculated again for the mean values without four-phonon scattering and with one isotope of each element, but is held at 0.18 W/(m K).", "By the fitted force constants, the lowest optical mode at Γ is 38 cm⁻¹, moving the atoms mostly along b, with 53% of its kinetic energy on Se (31% on Se2 and 23% on Se1) and 45% on In; and the lowest mode of the waves that double the cell, at q = (0, 0, 1/2), is 22 cm⁻¹, moving the atoms mostly along b, with 55% of its kinetic energy on Se (28% on Se2 and 27% on Se1) and 41% on In. Under 40 cm⁻¹ the fit can be off by tens of cm⁻¹, and can hide a weak instability. A mode can be low because its atoms are heavy, so these shares needn't show which atom is held most loosely.", "At 600 K its phonons are strongly damped. Heat then also shifts their frequencies, which is left out, and can change the value by a third or more.", "A separate calculation of its harmonic spectrum, by frozen waves, found no imaginary mode at its own wavevectors."]}, "run_times": {"this_property": ["Drawing of randomly displaced supercells: 1 s on 4 vCPUs (Intel Xeon).", "r²SCAN+rVV10 single point, 104 runs: from 7 s (42 atoms, 6 k-points) to 66 s (70 atoms, 12 k-points) on 16 vCPUs, summing to 36 min.", "r²SCAN DFPT permittivity and Born charges with their ground state (14 atoms, 48 k-points, further k-points of its own for the field's response): 34 s on 16 vCPUs (AMD EPYC).", "phono3py and FourPhonon, phonon Boltzmann transport with three-phonon scattering and randomly sampled four-phonon processes, after a fit of force constants to given forces (14 atoms, 630 three-phonon q-points): 7.5 min on 16 vCPUs (AMD EPYC).", "Together these used 12 vCPU-hours."]}}